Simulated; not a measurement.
{"formula": "In2CrF6", "space_group": "P-1", "property": "magnetic ordering temperature, exchange couplings and magnons", "method": {"name": "r²SCAN+U (U = 1 eV on Cr) fit to collinear orders' energies, with a classical Monte Carlo", "program": "The DFT code and UppASD 6.0.2", "known_error": "On oxides and fluorides with a U it was mostly too low, and came within a quarter of the measured ordering temperature for 7 of 9 in our first test but only 1 of 11 in a second, where it gave 0.1 to 2 times the measured one, and it was far too high for a ferromagnetic iodide."}, "notes": ["These values belong to the calculated collinear order, which may well not be the real one, and another order would have others.", "The couplings are from the energies of collinear orders, with the relaxed crystal held. 20 runs were made, in cells of up to 36 atoms. The k-meshes have 24 to 48 points.", "The Curie–Weiss temperature is much rougher than an ordering temperature, and can have the wrong sign where couplings compete.", "A coupling's neighbours are the number of such pairs that an atom of its first site has, on average.", "With the same couplings, quantum spins S would have mean-field and Curie–Weiss temperatures (S + 1)/S times as large as these classical ones.", "With a U the couplings and magnons may still be too strong. Classical spins order too low, which can hide that in the temperature.", "The remaining notes are on the crystal's structure and ground state.", "In our tests on five chlorides and bromides, the gap in r²SCAN with a U was up to 1.5 eV too narrow. We have tested no fluoride, whose gap may be several eV too narrow.", "r²SCAN+U can choose the wrong magnetic order, or give one to a crystal that really has none."], "caution": "Some of these results are doubtful; see the notes after them.", "structure": {"cell": {"a": 5.016, "b": 5.027, "c": 5.645, "alpha": 74.39, "beta": 66.84, "gamma": 85.98}, "sites": [["In", "2i", 0.3915, 0.4189, 0.3446], ["Cr", "1a", 0, 0, 0], ["F", "2i", 0.042, 0.7626, 0.338], ["F", "2i", 0.2482, 0.3769, 0.0551], ["F", "2i", 0.3924, 0.9431, 0.7628]], "relaxed_in": "r²SCAN+U (U = 1 eV on Cr)", "starting_structure": "a calculated one from the Alexandria database"}, "values": {"neel_temperature_K": null, "mean_field_temperature_K": null, "curie_weiss_temperature_K": -2.7, "model_keeps_the_order": null, "magnon_bandwidth_meV": null, "mean_spins_with_what_they_induce_μB": {"Cr": 4.0}, "chief_couplings": [{"pair": "Cr–Cr", "distance_Å": 5.02, "neighbours": 2, "spins": "parallel", "J_meV": 0.13}, {"pair": "Cr–Cr", "distance_Å": 5.02, "neighbours": 2, "spins": "opposed", "J_meV": 0.03}, {"pair": "Cr–Cr", "distance_Å": 5.65, "neighbours": 2, "spins": "opposed", "J_meV": -0.35}, {"pair": "Cr–Cr", "distance_Å": 5.9, "neighbours": 2, "spins": "parallel", "J_meV": 0.1}, {"pair": "Cr–Cr", "distance_Å": 6.47, "neighbours": 2, "spins": "opposed", "J_meV": 0.08}, {"pair": "Cr–Cr", "distance_Å": 6.85, "neighbours": 2, "spins": "opposed", "J_meV": -0.29}, {"pair": "Cr–Cr", "distance_Å": 6.95, "neighbours": 2, "spins": "parallel", "J_meV": -0.06}]}, "ground_state": {"method": "r²SCAN+U", "program": "dft", "energy_above_hull_meV_per_atom": 32, "magnetic_order": "antiferromagnetic"}, "notes_on_the_results": {"notes": ["They are fitted to E = −Σ J e·e over pairs of unit vectors, so a positive J favours parallel spins. There are 7 couplings, out to 6.9 Å, which take in those of longer bonds. The fit misses the energies by 0.02 meV per spin, where those energies span 1.7 meV per spin.", "All of one atom's couplings add up to: Cr +1.40 meV. In such a sum each counts as positive where it favours this order. In the model, parallel spins lie 1.0 meV per spin above this order, with the structure held.", "Cooled in UppASD, the model ends in a spiral or canted state, 0.03 meV per spin below this order. That gain is 3.7% of the cooled state's energy. In that state the Cr–Cr pairs at 5.02 Å that are parallel in this order have a mean cosine of +0.57, and the Cr–Cr pairs at 6.95 Å that are parallel in this order have a mean cosine of −0.43. The gain is under twice what the fit misses its own energies by, so it doesn't show which state is really lower.", "In a classical Monte Carlo (UppASD) the cooled state orders at 3.5 K, against 5.6 K in mean field. Since that state isn't the collinear order that was calculated, neither of its temperatures is given as a value."]}, "run_times": {"this_property": ["r²SCAN+U single point, 20 runs (spin-polarised): from 8 s (18 atoms, 40 k-points) to 37 s (36 atoms, 24 k-points) on 16 vCPUs (AMD EPYC), summing to 4.0 min.", "UppASD, classical Heisenberg Monte Carlo temperature scan with the model's ground state (2 spins and 14 couplings per cell, supercells of some thousands of spins): 21 s on 16 vCPUs (Intel Xeon).", "Together these used 69 vCPU-minutes."]}}